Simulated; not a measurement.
{"formula": "Na3YSc2Se6", "space_group": "C2/m", "property": "electric field gradients and quadrupole couplings", "method": {"name": "r²SCAN", "program": "dft", "known_error": "In our tests on 74 crystals, 83 quadrupole couplings of various elements lay typically 10% from the measured ones, and within 25% four times in five, though small ones can be far off."}, "notes": ["The gradients are for atoms at rest. Vzz is the tensor's principal value of largest size. A coupling is the size of eQVzz/h, for the isotope's tabulated quadrupole moment Q (Stone, IAEA, INDC(NDS)-0833, 2021). A site's number counts its element's sites in the structure's order.", "The remaining notes are on the crystal's structure and ground state.", "The gap in r²SCAN is typically 20 to 30% too narrow, by our tests."], "values": {"sites": {"Na1": {"Vzz_1e21_V_per_m2": -0.38, "asymmetry": 0.1, "Vzz_axis": "at 15° to its shortest bond (to Se)", "isotope": "23Na", "quadrupole_coupling_size_MHz": 0.947, "highest_NQR_line_MHz": 0.474}, "Na2": {"Vzz_1e21_V_per_m2": -0.24, "asymmetry": 0.65, "Vzz_axis": "at 43° to its shortest bond (to Se)", "isotope": "23Na", "quadrupole_coupling_size_MHz": 0.616, "highest_NQR_line_MHz": 0.329}, "Y": {"Vzz_1e21_V_per_m2": 1.18, "asymmetry": 0.12}, "Sc": {"Vzz_1e21_V_per_m2": -0.043, "asymmetry": 0.32, "isotope": "45Sc", "quadrupole_coupling_size_MHz": 0.228, "highest_NQR_line_MHz": 0.048}, "Se1": {"Vzz_1e21_V_per_m2": -2.73, "asymmetry": 0.05}, "Se2": {"Vzz_1e21_V_per_m2": -2.65, "asymmetry": 0.16}}}, "structure": {"cell": {"a": 6.923, "b": 11.995, "c": 7.275, "beta": 108.55}, "sites": [["Na", "2a", 0, 0, 0], ["Na", "4g", 0, 0.3356, 0], ["Y", "2d", 0, 0.5, 0.5], ["Sc", "4h", 0, 0.1671, 0.5], ["Se", "4i", 0.229, 0, 0.7234], ["Se", "8j", 0.2474, 0.3273, 0.7231]], "relaxed_in": "r²SCAN", "starting_structure": "a calculated one from the Alexandria database"}, "ground_state": {"method": "r²SCAN", "program": "dft", "energy_above_hull_meV_per_atom": 7, "magnetic_order": "none"}, "run_times": {"this_property": ["r²SCAN single point with electric field gradients (12 atoms, 180 k-points): 9 s on 16 vCPUs (Intel Xeon)."]}}